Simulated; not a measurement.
{"formula": "C10H17BN4O5", "space_group": "P2_1", "property": "effective masses", "method": {"name": "r²SCAN+rVV10 without spin–orbit coupling or phonons, as the bare bands' conductivity masses, averaged over each edge's carriers at 300 K", "program": "The DFT code and BoltzTraP2 26.3.1"}, "notes": ["A carrier's mass is the harmonic mean over directions.", "The distance to the next band is the least at one k-point, among the states within 0.1 eV of the edge.", "A density-of-states mass gives the effective density of states at 300 K, and can lie under the conductivity mass where a band isn't parabolic.", "Values are capped at 50 mₑ. A heavier mass is only rough, and the interpolation's noise can make it far too light.", "Coordinates of k are in the reciprocal axes of the conventional cell.", "The remaining notes are on the crystal's structure and ground state.", "In a crystal of molecules, the gap in r²SCAN+rVV10 was typically 35 to 45% narrower than by G₀W₀ in our tests."], "caution": "Some of these results are doubtful; see the notes after them.", "structure": {"cell": {"a": 6.805, "b": 7.914, "c": 11.763, "beta": 93.96}, "sites": [["C", "2a", 0.0547, 0, 0.3873], ["C", "2a", 0.1086, 0.4194, 0.9574], ["C", "2a", 0.1524, 0.0135, 0.5862], ["C", "2a", 0.1998, 0.0209, 0.4705], ["C", "2a", 0.1881, 0.484, 0.4761], ["C", "2a", 0.2195, 0.6386, 0.2313], ["C", "2a", 0.2633, 0.4433, 0.8731], ["C", "2a", 0.2936, 0.4403, 0.6776], ["C", "2a", 0.3048, 0.6249, 0.8392], ["C", "2a", 0.3981, 0.5981, 0.7257], ["H", "2a", 0.0302, 0.9539, 0.801], ["H", "2a", 0.0801, 0.9992, 0.2976], ["H", "2a", 0.0869, 0.2849, 0.9739], ["H", "2a", 0.1552, 0.9172, 0.1223], ["H", "2a", 0.1643, 0.4779, 0.0374], ["H", "2a", 0.1655, 0.6946, 0.8272], ["H", "2a", 0.2202, 0.3542, 0.2627], ["H", "2a", 0.2352, 0.0253, 0.968], ["H", "2a", 0.2702, 0.0365, 0.7527], ["H", "2a", 0.3509, 0.0397, 0.4514], ["H", "2a", 0.3851, 0.7053, 0.6676], ["H", "2a", 0.4014, 0.3863, 0.9083], ["H", "2a", 0.3935, 0.3537, 0.6383], ["H", "2a", 0.4349, 0.0303, 0.645], ["H", "2a", 0.4071, 0.8268, 0.9212], ["H", "2a", 0.4433, 0.0976, 0.9599], ["H", "2a", 0.446, 0.0702, 0.2551], ["B", "2a", 0.1096, 0.4732, 0.2656], ["O", "2a", 0.0742, 0.9988, 0.0772], ["O", "2a", 0.2036, 0.3611, 0.7674], ["O", "2a", 0.344, 0.0287, 0.917], ["O", "2a", 0.3626, 0.48, 0.4564], ["O", "2a", 0.4304, 0.7032, 0.9238], ["N", "2a", 0.0396, 0.4935, 0.3899], ["N", "2a", 0.1345, 0.4765, 0.5873], ["N", "2a", 0.294, 0.0253, 0.6684], ["N", "2a", 0.2983, 0.7601, 0.2035]], "relaxed_in": "r²SCAN+rVV10", "starting_structure": "a measured one from the Crystallography Open Database"}, "values": {"electron_mass_mₑ": 18, "electron_masses_by_direction_mₑ": {"along b": 6.5, "along a": "over 50", "normal to the ab plane": "over 50"}, "electron_density_of_states_mass_mₑ": 12, "effective_density_of_conduction_states_at_300_K_per_cm3": 1e+21, "conduction_bottom_at": "zone-boundary point k = (0.5, 0, −0.5)", "distance_to_the_next_conduction_band_eV": 0.0, "hole_mass_mₑ": "over 50", "hole_masses_by_direction_mₑ": {"at 16° from the normal to the bc plane": "over 50", "along b": "over 50", "at 16° from c": "over 50"}, "hole_density_of_states_mass_mₑ": 24, "effective_density_of_valence_states_at_300_K_per_cm3": 2.9e+21, "valence_top_at": "zone-boundary point k = (0, 0, 0.5)", "distance_to_the_next_valence_band_eV": 0.0}, "ground_state": {"method": "r²SCAN+rVV10", "program": "dft", "energy_above_hull_meV_per_atom": 252, "magnetic_order": "none"}, "notes_on_the_results": {"notes": ["The conduction band comes within 0.02 eV of its bottom at a point near k = (0.3, 0, 0.33) too.", "Electrons, whose edge lies at the zone-boundary point k = (0.5, 0, −0.5): 6.45 mₑ along b, 84 along a and over 1600 normal to the ab plane, with a harmonic mean of 17.9. Their band comes within 0.02 eV of that edge at a point near k = (0.3, 0, 0.33), where the gap counts as direct. Their density-of-states mass, with all bands and valleys, is 11.8 mₑ. At the edge's own wavevector, the next band lies 0.20 eV higher. Among the states within 0.1 eV of the edge, that vertical distance falls to zero.", "The valence band comes within 0.02 eV of its top at a point near k = (0.3, 0, 0.33) too.", "Holes, whose edge lies at the zone-boundary point k = (0, 0, 0.5): 65 mₑ at 16° from the normal to the bc plane, 95 along b and 130 at 16° from c, with a harmonic mean of 89. Their band comes within 0.02 eV of that edge at a point near k = (0.3, 0, 0.33), where the gap counts as direct. Their density-of-states mass, with all bands and valleys, is 23.8 mₑ. At the edge's own wavevector, the next band lies 0.05 eV lower. Among the states within 0.1 eV of the edge, that vertical distance falls to zero.", "HSE06 puts the conduction bottom at zone-boundary point k = (0.5, 0, 0), so the electrons' masses may differ from these.", "HSE06 puts the valence top at zone-boundary point k = (0.5, 0, 0), so the holes' masses may differ from these.", "The remaining notes are on the crystal's structure and ground state.", "Its volume ends 6% smaller than in the measured structure from which it began. The calculation leaves out thermal and zero-point expansion."], "on_the_method": {"known_error": "We have no test on crystals of molecules or on bands as narrow as its electrons' and holes', whose masses depend strongly on the functional, and whose real carriers often hop as small polarons."}}, "run_times": {"this_property": ["r²SCAN+rVV10 single point with band energies, 6 runs (74 atoms, 18 k-points): from 16 s (bands at 1 k-point) to 4.8 min (bands at 320 k-points) on 16 vCPUs (Intel Xeon), summing to 13 min.", "BoltzTraP2, band interpolation and Boltzmann transport (74 atoms, 6 bands, 197 irreducible k-points): 2 s on 4 vCPUs (AMD EPYC).", "Together these used 3.5 vCPU-hours."]}}